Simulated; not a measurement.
{"formula": "BaSnO3", "space_group": "Pm-3m", "property": "point defect", "of": {"defect": "O vacancy"}, "method": {"name": "DD-RSH-CAM supercell at one k-point, with the atoms relaxed from where r²SCAN left them after a search in PBEsol, and corrected for its size, with r²SCAN's changes of energy in a larger supercell of 130 atoms", "program": "VASP 6.6.1, with our DFT code for the band gap and the permittivities, and pydefect 0.10.1 for the correction", "known_error": "Seven anion vacancies' levels were 0.2 eV from measured ones on average; those tests had no larger supercell and no relaxation in the hybrid."}, "notes": ["Charges from +2 to 0 were calculated, in a supercell of 60 atoms whose images lie 10.1 Å apart. There, at one mean-value k-point, away from Γ, VASP relaxed seven defect structures with PBEsol, and then, with r²SCAN, the best at each charge that the defect held. A relaxation stops, often at its first step in the second functional, once it is predicted to gain under 4 meV more in the first or 8 meV in the second, and that gain is counted. One that runs out of steps may have up to 50 meV left. The size correction (after Kumagai and Oba) uses a static permittivity of 18.3.", "The remaining notes are on the crystal's structure and ground state.", "The gap of an oxide of Zn, Cd, In or tetravalent Sn in r²SCAN is often half the real one."], "caution": "Some of these results are doubtful; see the notes after them.", "structure": {"cell": {"a": 4.131}, "sites": [["Ba", "1a", 0, 0, 0], ["Sn", "1b", 0.5, 0.5, 0.5], ["O", "3c", 0, 0.5, 0.5]], "relaxed_in": "r²SCAN", "starting_structure": "a measured one from the Crystallography Open Database"}, "values": {"host_band_gap_eV": 3.7, "stable_charges": [2, 1, 0], "further_charges_may_be_stable": true, "transition_levels": [{"charges": "+2/+1", "above_valence_band_eV": 3.26, "below_conduction_band_eV": 0.44}, {"charges": "+1/0", "above_valence_band_eV": 3.38, "below_conduction_band_eV": 0.33}], "capture_of_a_carrier": {"charge_before": 1, "captures": "hole", "zero_phonon_line_eV": 3.26, "relaxation_energy_eV": 0.88, "mean_phonon_energy_meV": 53, "huang_rhys_factor": 16.7, "classical_barrier_to_nonradiative_capture_eV": 1.6, "emission_peak_if_radiative_eV": 2.38, "emission_width_at_300_K_eV": 0.58}}, "ground_state": {"method": "r²SCAN", "program": "our DFT code", "energy_above_hull_meV_per_atom": 0, "magnetic_order": "none"}, "notes_on_the_results": {"notes": ["VASP then relaxed the perfect cell and three of the defect's structures in DD-RSH-CAM, on the same lattice. The perfect cell's atoms hardly moved. The valence-band top is the perfect cell's highest level, moved by r²SCAN's step from its k-point to the true top, and the gap of 3.7 eV is DD-RSH-CAM's by our DFT code. These values leave out spin–orbit coupling, which hardly changes the ground state's gap. DD-RSH-CAM's share of exact exchange falls from 100% at short range to 23% at long range, which is the inverse of the crystal's electronic permittivity, and is half way between at 0.3 Å.", "With r²SCAN, VASP also relaxed the states that are stable or nearly so in a larger supercell, of 130 atoms whose images lie 13.1 Å apart, and corrected them likewise. That changed their energies by −0.09 eV at +2, −0.14 eV at +1 and −0.23 eV at 0. DD-RSH-CAM wasn't run in that cell, and its energies at those charges are given the same changes.", "As the Fermi level rises through the gap, the defect's charge goes from +2 to +1, then 0. (+2/+1) lies 3.26 eV above the valence-band top and 0.44 eV below the conduction-band bottom. (+1/0) lies 3.38 eV above the valence-band top and 0.33 eV below the conduction-band bottom. No negative state was found to be stable in the gap.", "Counting from the valence-band top, the study from r²SCAN's energies, in HSE06's gap of 2.5 eV, has (+2/+1) at 2.32 eV; (+1/0) at 2.47 eV. That puts (+2/+1) 0.19 eV and (+1/0) 0.04 eV below HSE06's conduction-band bottom.", "At a charge of +2, its 2 nearest Sn (at first 2.07 Å away) move about 0.2 Å outwards. At a charge of +1, with one unpaired electron, its 2 nearest Sn (at first 2.07 Å away) move about 0.1 Å outwards. At a charge of 0, its 2 nearest Sn (at first 2.07 Å away) move about 0.05 Å inwards.", "The defect's own relaxation in DD-RSH-CAM gained 0.05 eV at +2, 0.03 eV at +1 and 0.02 eV at 0.", "At a charge of +1 the defect can capture a hole from the valence-band top, which frees 3.26 eV. The atoms then move, by 2.3 amu^½ Å in mass-weighted distance, and give 0.88 eV to phonons, so the emission peaks at 2.38 eV. Of that relaxation, 0.37 eV is the correction for the cell's size, mostly for the ions' polarisation beyond it. The motion and its forces are only those within the cell. By the forces that set off that motion, the phonons' mean energy is 53 meV, and so the Huang–Rhys factor is 17. That makes the band 0.51 eV wide at half its height in the cold, and 0.58 eV at 300 K. The two states' parabolas cross 1.6 eV up, which is the classical barrier to capture without light. Any error in DD-RSH-CAM's gap passes into these energies. Stiff modes rule the phonons' mean energy, so the Huang–Rhys factor is a lower bound. This hybrid's light wasn't checked against measurement.", "No run was made at a negative charge, since the search stops where PBEsol shows no level of the defect's own for more electrons, so such a state isn't ruled out.", "The charge +1 is stable by only 0.06 eV, which is within this method's error, so it may not be stable at all. In our tests on nine oxides of Zn, Cd or main-group metals, DD-RSH-CAM's gap was always wider than the measured one, by 0.7 eV on average. So this gap may be too wide, and levels may lie nearer one edge or both than is given."]}, "run_times": {"this_property": ["Our DFT code, r²SCAN DFPT permittivity and Born charges with their ground state (5 atoms, 256 k-points, further k-points of its own for the field's response): 13 s on 4 vCPUs (AMD EPYC).", "Our DFT code, RPA@r²SCAN dielectric matrix at one q-point with its ground state (5 atoms, 2×2×2 k-mesh, 633 empty bands, 150 eV screening cutoff): 6 s on 4 vCPUs (AMD EPYC).", "Our DFT code, DD-RSH-CAM single point (5 atoms, 128 k-points): 9 s on 16 vCPUs (AMD EPYC).", "Our DFT code, r²SCAN single point (5 atoms, 128 k-points): 4 s on 4 vCPUs (AMD EPYC).", "Our DFT code, HSE06 single point (5 atoms, 128 k-points): 8 s on 16 vCPUs (AMD EPYC).", "Our DFT code, r²SCAN single point with band energies (5 atoms, 256 k-points, bands at 4 k-points): 4 s on 4 vCPUs (AMD EPYC).", "Our DFT code, r²SCAN DFPT Γ-point phonons, permittivity and Born charges with their ground state (5 atoms, 256 k-points, further k-points of its own for the field's response): 19 s on 4 vCPUs (AMD EPYC).", "pydefect, finite-size charge corrections, 12 runs: 2 to 3 s each on 4 vCPUs, summing to 31 s.", "Its runs, timed or not, include those on the perfect crystal, and the semilocal search for the defect's structures."]}}